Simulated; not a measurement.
{"material": "amorphous Al₆₀Si₃₂Y₈ oxide", "family": "silicate glasses and oxynitrides", "design": {"base": "Al", "second": "Si", "second_percent": 32, "third": "Y", "third_percent": 8, "fourth": null, "fourth_percent": 0, "nitrogen": 0}, "nominal_atomic_percent": {"Al": 22.56, "O": 62.41, "Si": 12.03, "Y": 3.01}, "method": "One cell of this glass, which learned potentials quenched from the melt and DFT then relaxed. One cell's values scatter about the glass's. Springs kept the hot anions from pairing. So fast a quench leaves more disorder than a real glass has, and the composition may really crystallise or unmix. VASP then calculated the cells in r²SCAN+rVV10 at one k-point, without spin. A cell counts as relaxed if no force is over 0.15 eV/Å. A learned potential proposes how the ions follow a strain or a field, and directions in which it slides are pinned. That can leave one cell's modulus a fifth too high. The moduli are Voigt's averages, an upper bound. Neighbours are counted within 1.32 times the cation's usual distance to its three nearest anions, and their means are over the cations. The mean bond length averages each kind of bond's median. The formation energy is from the elements' crystals and molecules, whose runs had their own cutoff and k-meshes, with no correction. The electrons' responses are plain r²SCAN's. The spectrum is of independent electrons on a finer mesh, with the empty bands raised by HSE06's shift. Tauc's line is fitted where α is 30,000 to 200,000 per cm, and no gap is given where it ends well below the cells' lowest transitions. The index is at 633 nm, from ε∞ in a finite field, with that spectrum's dispersion.", "check_against_measurements": {"summary": "Against measurements on dense films and bulk glasses of oxides and oxynitrides, this method's mean error, and its root-mean-square error in a change, were: density 1% low and 5% (45 cases); Young's modulus 18% low and 21% (29 cases); index 1% high and 3% (34 cases); dielectric constant κ 3% low and 37% (76 cases); Tauc gap 13% low and 23% (31 cases, and 1 with no value). Over amorphous materials of all sorts, they were 1% high and 2% for 50 bond lengths, and 1% high and 13% for 53 coordination numbers. No formation energy or thermal conductivity was compared.", "properties": {"density": {"bar": "met", "least_change_taken_as_resolved": "12%"}, "Young's modulus": {"bar": "missed, with an error in a change of 21% (23% among films), against a bar of 11% and 64% for predicting no change", "least_change_taken_as_resolved": "26%"}, "refractive index": {"bar": "missed, with an error in a change of 4.1% among films, against a bar of 3.5% and 19% for predicting no change", "least_change_taken_as_resolved": "7%"}, "dielectric constant κ": {"bar": "missed, with an error in a change of 37% (45% among films), against a bar of 15% and 90% for predicting no change", "least_change_taken_as_resolved": "45%"}, "Tauc gap": {"bar": "missed, with an error in a change of 23%, against a bar of 9% and 39% for predicting no change", "least_change_taken_as_resolved": "26%"}, "mean bond length": {"bar": "missed, with an error in a change of 2.7% among films, against a bar of 2% and 22% for predicting no change", "least_change_taken_as_resolved": "4%"}, "mean coordination number": {"bar": "missed, with an error in a change of 13% (15% among films), against a bar of 10% and 69% for predicting no change", "least_change_taken_as_resolved": "17%"}}}, "atoms_in_the_cell": {"Al": 23, "O": 63, "Si": 12, "Y": 3}, "density_g_per_cm3": 2.95, "youngs_modulus_gpa": 101.586, "mean_coordination": 4.368, "mean_bond_length_angstrom": 1.81, "formation_energy_ev_per_atom": -3.165, "bulk_modulus_gpa": 73.044, "shear_modulus_gpa": 40.051, "failures": [], "structure_from_the_learned_potential": {"cubic_cell_side_angstrom": 10.792, "positions_angstrom": {"Al": [[1.435, 5.38, 3.188], [2.006, 8.039, 7.7], [6.458, 8.922, 6.913], [9.54, 1.991, 4.733], [4.496, 1.328, 5.73], [9.888, 5.006, 9.589], [8.274, 0.417, 9.246], [1.021, 2.655, 2.256], [3.532, 9.724, 0.299], [8.949, 4.473, 6.881], [4.405, 1.875, 0.962], [8.857, 9.89, 0.728], [0.268, 2.833, 7.525], [4.354, 4.688, 7.997], [10.704, 0.041, 3.258], [4.219, 3.392, 3.431], [2.989, 0.505, 3.083], [10.227, 7.27, 6.493], [2.043, 8.529, 2.825], [2.572, 3.886, 5.778], [8.843, 6.713, 4.345], [6.518, 8.654, 10.681], [6.55, 3.944, 1.291]], "O": [[7.707, 9.959, 6.349], [3.762, 0.299, 1.498], [8.313, 5.317, 8.501], [5.298, 5.193, 1.18], [4.871, 8.723, 0.182], [7.129, 7.288, 7.014], [0.565, 1.858, 8.991], [0.944, 8.751, 8.976], [2.861, 4.377, 8.906], [7.181, 7.124, 3.88], [1.916, 2.815, 6.995], [0.878, 1.777, 0.774], [3.978, 0.815, 7.313], [5.323, 8.471, 5.604], [7.754, 9.695, 3.76], [3.21, 8.25, 4.054], [2.793, 5.876, 0.29], [5.53, 9.612, 8.191], [6.683, 3.414, 10.449], [9.363, 5.862, 5.807], [7.297, 4.274, 6.133], [3.188, 4.771, 2.649], [9.73, 0.136, 4.832], [2.979, 6.897, 8.629], [5.704, 4.181, 4.231], [3.863, 4.992, 6.338], [6.11, 1.843, 5.56], [10.401, 4.375, 7.959], [0.718, 5.935, 9.64], [5.381, 2.694, 2.177], [9.647, 5.9, 0.42], [1.456, 4.57, 4.682], [1.224, 7.013, 2.605], [3.651, 2.677, 4.99], [9.468, 8.277, 5.098], [8.155, 4.216, 1.885], [0.328, 4.31, 2.118], [1.105, 7.36, 6.419], [9.522, 10.388, 8.337], [5.026, 1.451, 10.178], [10.753, 1.823, 3.413], [9.631, 6.062, 3.014], [9.899, 3.458, 10.449], [9.734, 8.782, 10.448], [5.007, 3.096, 8.308], [7.448, 10.149, 10.394], [7.263, 1.638, 8.592], [9.365, 0.865, 10.648], [8.083, 2.676, 4.16], [5.691, 5.732, 8.086], [9.782, 2.743, 6.283], [9.547, 7.776, 7.986], [3.118, 9.214, 7.131], [4.104, 10.768, 4.473], [2.678, 2.212, 2.812], [3.226, 10.498, 9.489], [5.416, 8.954, 3.044], [2.199, 8.896, 1.105], [7.092, 7.355, 9.715], [7.519, 8.549, 1.468], [9.929, 9.93, 2.074], [1.578, 10.255, 3.348], [3.448, 3.309, 0.438]], "Si": [[3.753, 4.814, 1.065], [9.524, 5.026, 1.782], [2.305, 5.76, 9.504], [4.499, 9.108, 4.376], [6.808, 3.17, 4.998], [6.963, 8.518, 2.986], [4.002, 10.129, 8.078], [10.536, 1.993, 10.434], [7.115, 6.436, 8.45], [6.09, 2.42, 9.356], [10.127, 8.997, 8.856], [8.64, 9.723, 5.1]], "Y": [[0.554, 7.536, 0.421], [5.727, 6.032, 5.664], [2.954, 2.057, 8.969]]}}, "structure_relaxed_by_dft": {"cubic_cell_side_angstrom": 10.791, "positions_angstrom": {"Al": [[1.436, 5.379, 3.185], [2.011, 8.037, 7.688], [6.452, 8.915, 6.918], [9.536, 1.985, 4.73], [4.492, 1.328, 5.733], [9.886, 5.011, 9.584], [8.276, 0.414, 9.232], [1.022, 2.654, 2.26], [3.53, 9.726, 0.304], [8.954, 4.468, 6.881], [4.418, 1.871, 0.958], [8.858, 9.889, 0.724], [0.271, 2.827, 7.517], [4.359, 4.679, 7.998], [10.703, 0.037, 3.261], [4.215, 3.391, 3.432], [2.988, 0.511, 3.084], [10.228, 7.261, 6.494], [2.036, 8.529, 2.83], [2.573, 3.884, 5.783], [8.838, 6.71, 4.345], [6.515, 8.656, 10.68], [6.544, 3.953, 1.294]], "O": [[7.706, 9.954, 6.365], [3.759, 0.304, 1.498], [8.318, 5.319, 8.504], [5.291, 5.201, 1.177], [4.871, 8.726, 0.191], [7.122, 7.281, 7.019], [0.558, 1.861, 8.99], [0.957, 8.76, 8.954], [2.863, 4.385, 8.903], [7.177, 7.123, 3.876], [1.924, 2.811, 7.001], [0.881, 1.782, 0.774], [3.978, 0.819, 7.32], [5.327, 8.474, 5.605], [7.744, 9.695, 3.771], [3.204, 8.254, 4.056], [2.774, 5.871, 0.286], [5.518, 9.601, 8.193], [6.677, 3.423, 10.449], [9.358, 5.86, 5.807], [7.303, 4.265, 6.141], [3.181, 4.766, 2.643], [9.726, 0.133, 4.832], [2.986, 6.915, 8.633], [5.703, 4.18, 4.235], [3.868, 4.984, 6.341], [6.107, 1.842, 5.567], [10.403, 4.366, 7.962], [0.71, 5.948, 9.617], [5.381, 2.703, 2.175], [9.659, 5.901, 0.419], [1.463, 4.567, 4.679], [1.223, 7.01, 2.608], [3.65, 2.679, 4.991], [9.464, 8.271, 5.106], [8.152, 4.219, 1.882], [0.331, 4.309, 2.117], [1.11, 7.331, 6.422], [9.532, 10.396, 8.325], [5.042, 1.44, 10.177], [10.748, 1.821, 3.411], [9.629, 6.062, 3.015], [9.9, 3.464, 10.456], [9.751, 8.793, 10.442], [5.004, 3.091, 8.312], [7.457, 10.134, 10.37], [7.277, 1.649, 8.588], [9.363, 0.861, 10.642], [8.081, 2.669, 4.152], [5.691, 5.723, 8.104], [9.787, 2.745, 6.274], [9.55, 7.781, 7.982], [3.106, 9.226, 7.117], [4.105, 10.775, 4.471], [2.674, 2.217, 2.813], [3.222, 10.497, 9.494], [5.41, 8.96, 3.044], [2.197, 8.895, 1.108], [7.098, 7.356, 9.724], [7.515, 8.561, 1.467], [9.928, 9.92, 2.076], [1.578, 10.256, 3.348], [3.457, 3.302, 0.428]], "Si": [[3.746, 4.813, 1.057], [9.527, 5.024, 1.781], [2.299, 5.77, 9.493], [4.494, 9.112, 4.382], [6.809, 3.167, 5.001], [6.956, 8.52, 2.985], [3.994, 10.132, 8.078], [10.533, 1.994, 10.435], [7.114, 6.433, 8.459], [6.093, 2.42, 9.355], [10.139, 9.004, 8.847], [8.636, 9.719, 5.111]], "Y": [[0.552, 7.535, 0.426], [5.725, 6.022, 5.665], [2.947, 2.056, 8.981]]}}, "run_times": ["melt and quench on the learned potential PET-MAD-S 1.6 (with VASP's single points, to correct its pressure), 6 runs (96 to 101 atoms): 4,773 to 7,617 s each on 4 vCPUs (AMD EPYC).", "r²SCAN+rVV10 relaxation in VASP, 6 runs (96 to 101 atoms): 273 to 449 s each on 16 vCPUs (AMD EPYC, Intel Xeon).", "r²SCAN response to a field in VASP, 4 runs (96 to 101 atoms): 503 to 1,312 s each on 16 vCPUs (AMD EPYC, Intel Xeon).", "r²SCAN+rVV10 force constants in VASP, 4 runs (96 to 101 atoms): 368 to 508 s each on 16 vCPUs (AMD EPYC, Intel Xeon).", "r²SCAN+rVV10 elastic constants in VASP, 6 runs (96 to 101 atoms): 728 to 1,159 s each on 16 vCPUs (AMD EPYC, Intel Xeon).", "HSE06 levels in VASP, 4 runs (96 to 101 atoms): 94 to 185 s each on 16 vCPUs (AMD EPYC, Intel Xeon).", "r²SCAN optical spectrum in VASP, 4 runs (96 to 101 atoms): 373 to 647 s each on 16 vCPUs (AMD EPYC, Intel Xeon)."]}